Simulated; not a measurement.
{"defect": "a regular Hf atom, as a place where a carrier may trap itself", "place": "1.8 Å into the amorphous HfO₂ from interface 3, the second interface of SiO₂ with HfO₂", "stack": "HfO₂/SiO₂ on Si(110)", "series": ["regular sites of one stack as traps, in a stack of HfO₂/SiO₂ on Si(110)"], "model": "The clean cell has 290 atoms and is 10.9 × 11.5 Å in the plane. It repeats 15 Å of Si, 5 Å of amorphous SiO₂, 10 Å of amorphous HfO₂ and 5 Å of amorphous SiO₂, with no vacuum. The cell is a periodic stack of 15 Å of Si(110), at its own r²SCAN lattice in the plane, and 10 Å of amorphous HfO₂, of about 8.9 g/cm³, with 5 Å of amorphous SiO₂ between them on each side. The channel's two faces have 20 Si–O and 4 Si–H bonds. The film has just enough oxygen to close every shell. The learned potentials NEP89 and PET-MAD melted the film and cooled it over about 160 ps, with restraints that kept the faces' chosen bonds, the layers and a small dipole, and kept it from crystallising. It was chosen from several such quenches for a clean gap and a weak field in the channel, in r²SCAN. r²SCAN made and undid 24 defects in it, to let it settle, and relaxed its atoms and its period. A real interface has many local structures, and this is only one model.", "method": "Plane-wave PAW DFT in our DFT code, with waves that fade out about a cutoff of 510 eV and end at 561, the one k-point (¼, ¼, ¼) and 0.01 eV of Gaussian smearing. The meta-GGA r²SCAN and the screened hybrid HSE06 each relaxed all the atoms, at a fixed lattice. The learned potential PET-MAD, which knows no charge, relaxed 32 starts near this site and proposed 3 forms. Rough neutral single points, and then the relaxed states' orbitals, suggested which charges could be stable with the Fermi level between about -1.6 and 2.7 eV on HSE06's scale below. No charge past ±4 was tried, nor past ±2 in a cell that differs from the clean one only by an O atom or an added H. r²SCAN relaxed the likeliest forms, and some that were built by rule, with the charge 0 or −1. In each charge that it held, it also relaxed any new form among the lowest two that another learned potential found from those forms and 32 or more distortions. That search had two rounds, whose starts and forms are counted together, repeats included. The second had more and other distortions, and handed up to twice as many forms to r²SCAN. HSE06 relaxed the lowest of them and further starts, with the charge 0 or −1. Each charge's lowest state was then solved again, in every functional, with a free spin and a search for lower electronic states. A charge counts only if it stays at the defect. Its periodic images are removed by this study's own solution of Komsa and Pasquarello's model, with a Gaussian charge and a fitted dipole between layers of calculated permittivity, lined up at the far atoms. As a check, HSE06 relaxed each state again in a cell of twice the area, without that search. A layer's band edges are calculated apart, in the same functional on a k-mesh, and lined up by the potential at its inner atoms. They are the bulk material's, and lack a thin layer's confinement, though a monolayer's are those of the lone sheet. A crystal's have r²SCAN's shift from spin–orbit coupling, which nothing else has, and a glass's lie in the tails of its bands. No energy has vibrations or temperature.", "known_errors": "Against 10 measured levels of dangling bonds at Si and SiC under SiO₂, HSE06 was 0.58 eV off on average (28% of the gap). That failed our check, as it did no better between like cases than predicting no change. On Si its +1/0 levels were on average 0.31 eV too low (28%), and its 0/−1 levels 0.13 eV too high (12%). On SiC those of a C adatom over a second-layer C, which may not be the measured centre, were 2.01 eV too high (62%). Against 46 measured levels of main-group defects in bulk crystals, placed in the middle of such stacks' channels, HSE06 gave a value for 43, and was 0.13 eV off on average (7% of the gap). That missed our marks, but beat predicting no change between like cases. Against 24 measured levels of transition metals placed likewise, HSE06 was 0.18 eV off on average (13% of the gap). That passed our check. Against 9 measured levels in insulators, which are less surely assigned, HSE06 gave a value for 7, and was 0.54 eV off on average (8% of the insulator's calculated gap), mostly too low. That missed our marks, but beat predicting no change between like cases. Against 36 measured valence offsets at insulators, HSE06 was 0.73 eV off on average (36% of their size), mostly too low. That missed our marks, but beat predicting no change between like cases. HSE06's isotropic hyperfine couplings were a median of 22% from 9 measured ones. That missed our marks, but beat predicting no change between like cases. This stack's HSE06 barrier for holes from Si into amorphous SiO₂, as a mean over its interfaces, is 0.91 eV (20%) under the median of 4 laboratories' measurements. This stack's HSE06 barrier for holes from amorphous HfO₂ into amorphous SiO₂, as a mean over its interfaces, is 0.26 eV (25%) under the median of 2 laboratories' measurements. This stack's HSE06 barrier for electrons from the valence edge of Si into amorphous SiO₂, as a mean over its interfaces, is 0.33 eV (8%) under the median of 2 laboratories' measurements. A 4×4 k-mesh moved r²SCAN's formation energies of seven defects by up to 0.03 eV (about 1%) in a stack on Si that is 12 Å wide, and a Si vacancy's by 0.18 eV (about 5%) in one of 11 Å. The search for forms had one round unless the method says two, and it can miss a lower one, above all in a glass. After one round, a harder search put some charge over 0.1 eV lower in r²SCAN in 18 of 70 random defects, by 0.55 eV on average (19% of those formation energies) and up to 1.3. After two, a third round did so in 8 of 50 others, by 0.47 eV on average (23% of those formation energies) and up to 1.0. A state with fewer than two unpaired electrons had our DFT code's light search for lower electronic states, and its standard one lowered none of 180 such states. In 139 defects, VASP's r²SCAN levels on the same structures differed by 0.02 eV on average (0.8% of the first layer's HSE06 gap).", "notes": ["The clean stack has this site as it stands, so the formation energies are only those of charging or reshaping it.", "None of the other charges that were tried gave HSE06 a deep level in that range. This cell can't show a shallow level.", "The defect may have further levels in its own layer's wider gap, since a charge whose orbital lies in the bands of Si can't be kept on it here."], "conventions": "Edges, levels and orbitals count from each functional's own valence edge of Si, where that layer comes nearest to the defect. A formation energy has the Fermi level there. Atoms keep their numbers in the clean stack. The near atoms' places count from the defect's centre, with z across the layers. Each is at its periodic image nearest that, so a bond may cross the cell's edge. An IAO charge is an atom's charge in our DFT code's intrinsic atomic orbitals.", "the_site_in_the_clean_stack_in_HSE06": {"atoms": [{"atom": "Hf258", "bonds_angstrom": ["O 1.912", "O 2.064", "O 2.100", "O 2.108", "O 2.157"], "iao_charge": 1.69}]}, "band_edges_eV": {"HSE06": {"Si": {"valence": 0.0, "conduction": 1.13}, "amorphous HfO₂": {"valence": -2.64, "conduction": 2.91}, "amorphous SiO₂": {"valence": -3.24, "conduction": 4.23}}, "HISS": {"Si": {"valence": 0.0, "conduction": 1.41}, "amorphous HfO₂": {"valence": -3.02, "conduction": 3.34}, "amorphous SiO₂": {"valence": -3.72, "conduction": 4.82}}, "TASK": {"Si": {"valence": 0.0, "conduction": 1.0}, "amorphous HfO₂": {"valence": -2.39, "conduction": 2.93}, "amorphous SiO₂": {"valence": -2.99, "conduction": 5.51}}, "r²SCAN": {"Si": {"valence": 0.0, "conduction": 0.76}, "amorphous HfO₂": {"valence": -2.15, "conduction": 2.3}, "amorphous SiO₂": {"valence": -2.68, "conduction": 3.68}}, "G₀W₀ from HSE06, in the bulk crystal, on HSE06's scale, with no like correction to the defect's levels": {"known_error": "G₀W₀'s edges aren't shown to be better than the hybrids'. It has no vertex terms or vibrations, its gap of Si is 1.41 eV, or 26% over the 1.12 measured at room temperature, and a start from r²SCAN made seven crystals' gaps 6 to 15% narrower.", "Si": {"valence": -0.55, "conduction": 0.86}}}, "lowest held charges as the Fermi level rises through the gap of Si": {"HSE06": ["0"], "HISS": ["0"], "TASK": ["0"], "r²SCAN": ["0"]}, "charge_states": [{"charge": "0", "formation_energy_eV": {"HSE06": 0.0, "HISS": 0.0, "r²SCAN": 0.0}, "in_HSE06": {"net_spin_moment_mu_B": 0, "atoms": [{"atom": "Hf258", "bonds_angstrom": {"O162": 1.911, "O157": 2.064, "O191": 2.1, "O158": 2.108, "O279": 2.157}, "iao_charge": 1.69, "iao_charge_in_the_clean_stack": 1.69}], "largest_move_of_a_host_atom_angstrom": {"within 5 Å": 0.0, "beyond": 0.0}, "included_correction_for_periodic_images_eV": 0.0, "near_atoms_angstrom": {"Hf258": [0.0, 0.0, 0.0], "O162": [0.63, -0.08, 1.8], "O157": [-1.25, -1.62, -0.29], "O191": [0.62, 1.8, -0.9], "O158": [1.32, -1.5, -0.67], "O279": [-1.61, 1.42, 0.21], "O221": [-2.33, 0.15, -2.29], "Si200": [-2.48, 1.61, 1.58], "O271": [-2.75, 0.15, 2.1], "Hf285": [-1.21, 3.03, -1.22], "Si214": [1.28, -0.55, 3.23], "Hf255": [-2.21, -1.72, -2.16], "O244": [-0.43, -2.24, -2.91], "Hf276": [0.64, -3.36, -1.47], "O171": [3.38, 0.19, -1.68], "Hf199": [3.34, -1.7, -0.81], "O154": [-1.57, 2.46, 2.6]}}, "change of HSE06's formation energy in a cell of twice the area, eV": 0.0}], "charges_tried_and_not_held": {"HSE06": {"−1": "an electron lay in the stack's own empty states, wholly or in part"}, "r²SCAN": {"−1": "an electron lay in the stack's own empty states, wholly or in part"}}, "run_times": ["r²SCAN relaxation in our DFT code (290 atoms): 198 s on 16 vCPUs (AMD EPYC).", "search of the defect's forms with the learned potential PET-MAD, 2 runs (290 atoms): 118 to 276 s each on 16 vCPUs (AMD EPYC, Intel Xeon).", "r²SCAN single point with a search for lower states in our DFT code (290 atoms): 184 s on 32 vCPUs (AMD EPYC).", "r²SCAN rough single points on the proposed forms in our DFT code, 2 runs (290 atoms): 59 to 143 s each on 16 vCPUs (AMD EPYC 9755, Intel Xeon 6975P-C).", "r²SCAN relaxation in our DFT code, 3 runs (290 atoms): 12 to 31 s each on one H100.", "relaxations with a learned potential, and not DFT, 2 runs (290 atoms): 8 to 14 s each on one shared H100.", "r²SCAN single point with a search for lower states in our DFT code (290 atoms): 20 s on one H100.", "HSE06 relaxation in our DFT code (290 atoms): 464 s on 32 vCPUs (AMD EPYC).", "HSE06 single point with a search for lower states in our DFT code (290 atoms): 86 s on one H200.", "HSE06 relaxation in our DFT code, 4 runs (290 to 580 atoms): 24 to 113 s each on one H100.", "HSE06 single point with a search for lower states in our DFT code (290 atoms): 70 s on one H100.", "HISS single point with a search for lower states in our DFT code (290 atoms): 91 s on one H100.", "HISS single point with a search for lower states in our DFT code (290 atoms): 100 s on one H200.", "TASK single point with a search for lower states in our DFT code (290 atoms): 20 s on one H100.", "TASK single point with a search for lower states in our DFT code (290 atoms): 185 s on 32 vCPUs (AMD EPYC)."]}